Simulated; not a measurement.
{"film": "amorphous In–Zn oxide (In:Zn = 2:1)", "defect": "one added H", "method": "Plane-wave PAW DFT in VASP 6.6.1, with the potentials In_d, Ga_d_GW, Zn, O and H, at 450 eV, in a periodic amorphous cell of about 72 metal atoms, made self-consistent at the one k-point (¼, ¼, ¼). Each run begins with a rough one in PBEsol, which in a charged cell gives a BRMIX warning, as it starts from neutral atoms. Every run is a single point at a structure that r²SCAN relaxed in our DFT code, in a cell that a learned potential had quenched. A defect's structure is a minimum from a search about one site. It needn't be the lowest there, nor its charge the stable one. The cell has one defect for about 100 O, and a uniform background cancels any charge. Its O are matched to the perfect film's by the least movement, which also names any vacant site, and a distance from the defect is from the nearest of that site and its H. r²SCAN and LAK are meta-GGAs, and HSE06 is a screened hybrid. A quadrupole coupling, as NMR sees it, is C_Q = eQV_zz/h, where V_zz is the largest principal value in size of the electric field gradient at the nucleus, with the atoms at rest and no spin. η is that tensor's asymmetry, from 0 to 1, and near 1 the sign of C_Q means little. Q is 2.85783 for ²H, −25.58 for ¹⁷O, 772 for ¹¹⁵In, 107 for ⁷¹Ga and 122 for ⁶⁷Zn, in mb (Pyykkö, Mol. Phys. 116, 1328, 2018), the last good to 8%. The cores are frozen, so their polarisation is left out. The atoms described are any H, any hydroxyl's O, the nearest metal to any H on metal and, where electrons are trapped, the nearby metal or pair of metals whose spheres gain most s electrons in r²SCAN. Beside an H, those must also match the metals that hold the electrons in our DFT code. If that leaves no O or no metal, the most changed one is added, which is that within 4 Å whose 1s level the defect moves most, up or down. In, Ga and Zn count as bonded to O within 2.65, 2.35 and 2.5 Å, and to H within 2.45, 2.2 and 2.25, and H to O within 1.3.", "film's_making": "The film is modelled by 8 cubic, periodic and stoichiometric cells of 168 atoms, with no surface and no hydrogen of their own. A learned potential cooled each from a melt, at 30 K/ps from 1,900 to 700 K, at no pressure. Most compositions were cooled more slowly, but those like this one then tend to crystallise. r²SCAN relaxed the cells to zero pressure, though a cube keeps a shear stress of about 1 GPa, and aged them: it put a vacancy (neutral, and +2) or a proton at each O, or a hydride beside each metal atom, relaxed, undid that and relaxed again, and kept any form that was over 0.04 eV lower with no O–O or metal–metal bond. A wider search can still find lower ones. A sputtered or ALD film isn't made so, and its structure may differ.", "known_errors": "Against PySCF's r²SCAN with all electrons in 11 small molecules, the gradients at In, Ga and Zn were on average 10 to 12% too small with the usual potentials, and 2 to 4% with semicore ones, which free the next s and p shells. With either they were about 4% too small at O, and 3% too large at H. In four cells of amorphous InGaZnO₄, semicore potentials raised In's by 10%, Ga's by 9% and Zn's by 4%. No value here is corrected for that. In five defects' cells with the usual potentials, a cutoff of 600 eV or four k-points moved an element's in r²SCAN by under 1% on average. No larger cell was tried, and no second code has repeated a film.", "lab_check": "Against seven measured couplings of Zn, Ga and O in crystalline oxides and hydroxides, r²SCAN's median miss was 20%, which misses our bar of 15%, LAK's 20% and HSE06's 18%. r²SCAN's were 20 to 26% too small at three Ga, 43% at the one Zn, and up to 17% too large at three O. With semicore potentials, which we tried afterwards, its median miss was 18%. We found none at In or H, or in a film.", "series": "Quadrupole couplings: added H atoms in amorphous In–Zn oxide (In:Zn = 2:1)", "cell": {"name": "cell 5, site 150", "atoms_with_no_defect": "In48 Zn24 O96", "side_Å": 12.98, "film's_density_g/cm³": 6.48}, "charge": "−1", "hydrogen_is": "a hydroxyl", "atoms_within_4_Å_of_the_defect_or_described_below,_by_their_numbers_in_this_cell,_xyz_in_Å": "H 168: 0.00 0.00 0.00; O 97: -0.51 -0.74 0.42; O 151: 0.80 1.55 -0.28; In 19: -2.48 0.27 0.78; O 165: -2.26 0.37 -1.32; In 36: -1.60 -1.71 -1.47; In 46: 0.61 -1.78 2.08; O 89: 0.28 -1.51 -2.37; In 34: 0.57 2.21 1.67; O 93: -1.40 1.60 2.12; In 15: 2.65 1.16 -1.28; Zn 59: 1.67 -2.36 -1.38; O 140: 3.05 -0.89 -1.02; Zn 62: 0.34 3.32 -1.01; O 75: 1.25 -3.34 0.25; O 150: -1.13 -2.91 1.98; O 138: -3.20 -1.88 0.06; In 39: -1.80 1.68 -2.86; In 12: 3.44 -1.23 1.15; O 135: -0.88 3.79 0.59; O 102: 1.20 1.49 3.51", "about_this_form": ["In r²SCAN this form's highest filled level lies over the conduction edge or within 0.3 eV of it, so in a larger cell the band may take its electrons.", "Its H is bonded as at charge +1, and metals nearby trap the two further electrons. Except in Ga-rich films with no In, such forms nearly always lie over their site's form at +1 in HSE06, even with the Fermi level at the conduction edge.", "The film doesn't go back once this defect is undone, so its changes include a lasting rearrangement."], "nuclei": [{"nucleus": "²H of atom 168", "is": "a hydroxyl's H", "neighbours_(and_how_many_O_each_metal_has)": "nearest O at 0.988 and 1.77 Å; its O has In at 2.25 Å (6 O), In at 2.26 Å (5 O), In at 2.39 Å (6 O)", "C_Q_MHz": {"r²SCAN": 0.223, "LAK": 0.221, "HSE06": 0.224}, "η": {"r²SCAN": 0.01, "LAK": 0.02, "HSE06": 0.01}}, {"nucleus": "¹⁷O of atom 97", "is": "a hydroxyl's O", "neighbours_(and_how_many_O_each_metal_has)": "In at 2.25 Å (6 O), In at 2.26 Å (5 O), In at 2.39 Å (6 O); H at 0.988 Å", "from_the_defect_Å": 0.99, "in_the_perfect_film": "In at 2.05 Å (5 O), In at 2.08 Å (5 O), In at 2.12 Å (4 O)", "moved_from_there_Å": 2.61, "in_the_perfect_film_in_r²SCAN": {"C_Q_MHz": 5.54, "η": 0.34}, "C_Q_MHz": {"r²SCAN": -4.32, "LAK": -4.68, "HSE06": -4.35}, "η": {"r²SCAN": 0.36, "LAK": 0.27, "HSE06": 0.38}}, {"nucleus": "¹¹⁵In of atom 12", "is": "a metal with a share of the trapped electrons", "neighbours": "O at 2.15, 2.23, 2.25 and 2.37 Å; nearest metal In at 3.02 Å", "from_the_defect_Å": 3.83, "in_the_perfect_film": "O at 2.08, 2.09, 2.17, 2.18 and 2.19 Å; nearest metal In at 3.10 Å", "moved_from_there_Å": 0.29, "s_electrons_gained_in_r²SCAN": 0.13, "in_the_perfect_film_in_r²SCAN": {"C_Q_MHz": -154, "η": 0.92}, "C_Q_MHz": {"r²SCAN": -164, "LAK": -179, "HSE06": -177}, "η": {"r²SCAN": 0.65, "LAK": 0.62, "HSE06": 0.66}}, {"nucleus": "¹¹⁵In of atom 46", "is": "a metal with a share of the trapped electrons", "neighbours": "O at 2.08, 2.26, 2.26, 2.35 and 2.49 Å; nearest metal In at 3.02 Å", "from_the_defect_Å": 2.81, "in_the_perfect_film": "O at 2.03, 2.05, 2.13, 2.14 and 2.41 Å; nearest metal In at 3.09 Å", "moved_from_there_Å": 0.33, "s_electrons_gained_in_r²SCAN": 0.04, "in_the_perfect_film_in_r²SCAN": {"C_Q_MHz": -208, "η": 0.33}, "C_Q_MHz": {"r²SCAN": -300, "LAK": -317, "HSE06": -321}, "η": {"r²SCAN": 0.1, "LAK": 0.09, "HSE06": 0.09}}], "other_atoms_within_4_Å": {"columns": "the atom (and its neighbours), its distance from the defect in Å, C_Q in MHz in the perfect film in r²SCAN, the same here in r²SCAN, LAK and HSE06, and η here in r²SCAN", "rows": ["O 151 (In2Zn) 1.77 4.26 -3.63 -3.45 -3.86 0.77", "In 19 (6 O, was 5 O) 2.61 376 261 257 273 0.57", "O 165 (In3) 2.65 5.99 4.66 4.34 4.89 0.47", "In 36 (6 O, was 5 O) 2.76 166 -111 -110 -118 0.98", "O 89 (In2Zn) 2.83 5.67 4.84 4.41 5.12 0.55", "In 34 (5 O, was 4 O) 2.83 -380 -240 -238 -258 0.87", "O 93 (In4) 3.00 2.51 1.89 1.78 1.96 0.84", "In 15 (5 O) 3.17 187 171 168 179 0.86", "Zn 59 (4 O) 3.20 -12.8 -15.2 -15.4 -15.8 0.26", "O 140 (In3Zn) 3.34 -2.21 -2.02 -1.87 -2.19 0.66", "Zn 62 (4 O) 3.49 15.1 27.2 27.6 27.7 0.55", "O 75 (In2Zn2) 3.57 -2.48 -2.65 -2.51 -2.80 0.70", "O 150 (In3) 3.69 2.60 4.74 4.34 5.02 0.35", "O 138 (In4Zn) 3.71 2.53 1.72 1.60 1.82 0.79", "In 39 (6 O) 3.78 116 153 150 160 0.25", "O 135 (In4Zn, was In3Zn) 3.93 2.89 2.08 1.97 2.17 0.73", "O 102 (In2Zn2) 4.00 4.28 4.93 4.69 5.11 0.48"]}, "run_times": ["r²SCAN ground state, with core levels and field gradients, in VASP, 2 runs (168 to 169 atoms): 571 to 785 s each on 16 vCPUs (AMD EPYC, Intel Xeon).", "LAK ground state, with core levels and field gradients, in VASP (169 atoms): 652 s on 16 vCPUs (Intel Xeon).", "HSE06 ground state, with core levels and field gradients, in VASP (169 atoms): 3,461 s on 16 vCPUs (AMD EPYC)."]}